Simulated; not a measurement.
{"formula": "CsNaPtF6", "space_group": "P312", "property": "band gap", "method": {"name": "HSE06, without phonons or spin–orbit coupling, but for the values that name the coupling", "program": "dft", "known_error": "We have no test on such crystals, and in our tests on nine compounds of Pd, Pt or Ir without moments, none an oxide, fluoride or chloride, HSE06 missed the measured gap by 0.3 eV on average, either way."}, "notes": ["If this gap lies between the filled and the empty d levels of Pt, excitations within that shell can absorb light far below it.", "HSE06's band edges were sought on its k-mesh, at points where the ground state's bands lie at or near their edges, and where its own levels pointed to a narrower gap. So a place that symmetry doesn't fix is usually taken from those bands, and is only rough.", "The change that spin–orbit coupling makes to the gap is from HSE06 made self-consistent with it.", "Coordinates of k are in the reciprocal axes of the conventional cell."], "values": {"band_gap_eV": 5.08, "gap_type": "indirect", "valence_top_at": "M", "conduction_bottom_at": "near k = (0.66, −0.33, 0.02)", "least_direct_gap_eV": 5.11, "least_direct_gap_at": "near k = (0.54, −0.25, 0.14)", "band_gap_with_spin_orbit_eV": 4.77, "gap_type_with_spin_orbit": "indirect, but nearly direct", "least_direct_gap_with_spin_orbit_eV": 4.8}, "structure": {"cell": {"a": 5.713, "c": 6.388}, "sites": [["Cs", "1a", 0, 0, 0], ["Na", "1d", "1/3", "2/3", 0.5], ["Pt", "1f", "2/3", "1/3", 0.5], ["F", "6l", 0.3915, 0.0474, 0.673]], "relaxed_in": "r²SCAN", "starting_structure": "a calculated one from the Alexandria database"}, "ground_state": {"method": "r²SCAN", "program": "dft", "energy_above_hull_meV_per_atom": 28, "band_gap_eV": 3.39, "band_gap_with_spin_orbit_eV": 3.08, "magnetic_order": "none"}, "run_times": {"this_property": ["HSE06 single point with band energies, 2 runs (9 atoms): 12 s (3×3×3 k-mesh, bands at 4 k-points) and 41 s (48 k-points, bands at 8 k-points) on 16 vCPUs (Intel Xeon).", "HSE06+SOC single point with band energies (9 atoms, 3×3×3 k-mesh, bands at 4 k-points): 2.1 min on 16 vCPUs (Intel Xeon).", "Together these used 47 vCPU-minutes."]}}